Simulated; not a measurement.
{"material": "amorphous Ge₄₉Ga₁₉Se₃₂", "family": "infrared chalcogenide glasses", "design": {"base": "Ge", "second": "Ga", "second_percent": 19, "third": "Se", "third_percent": 32, "fourth": null, "fourth_percent": 0}, "nominal_atomic_percent": {"Ga": 19.0, "Ge": 49.0, "Se": 32.0}, "method": "One cell of this glass, which learned potentials quenched from the melt and DFT then relaxed. One cell's values scatter about the glass's. The melts were cooled under a load, which was chosen to bring six trial glasses near their measured densities. So fast a quench leaves more disorder than a real glass has, and the composition may really crystallise or unmix. VASP then calculated the cells in r²SCAN+rVV10 at one k-point, without spin. A cell counts as relaxed if no force is over 0.15 eV/Å. A learned potential proposes how the ions follow a strain or a field, and directions in which it slides are pinned. That can leave one cell's modulus a fifth too high. The moduli are Voigt's averages, an upper bound. Neighbours are counted within 0.4 Å of the sum of their covalent radii but not across four-membered rings, and their means are over the atoms. The mean bond length averages each kind of bond's median. The formation energy is from the elements' crystals and molecules, whose runs had their own cutoff and k-meshes, with no correction. The electrons' responses are plain r²SCAN's. The spectrum is of independent electrons on a finer mesh, with the empty bands raised by HSE06's shift. Tauc's line is fitted where α is 100,000 to 400,000 per cm. The index is at 1550 nm, from that spectrum alone. The index leaves out the defects' absorption, below the Tauc gap or under 0.25 eV in r²SCAN. A nearly gapless cell's index can be a fifth from the others'.", "check_against_measurements": {"summary": "Against measurements on chalcogenide films and glasses, this method's mean error, and its root-mean-square error in a change, were: density 3% low and 4% (32 cases, and 1 with no value); Young's modulus 14% low and 20% (32 cases); index 7% high and 11% (18 cases); dielectric constant κ 4% high and 24% (8 cases, and 2 with no value); Tauc gap 22% low and 29% (27 cases). Over amorphous materials of all sorts, they were 1% high and 2% for 50 bond lengths, and 1% high and 13% for 53 coordination numbers. Between like materials the Tauc gap did no better than predicting no change. There were too few cases to judge dielectric constant κ. No formation energy or thermal conductivity was compared.", "properties": {"density": {"bar": "met", "least_change_taken_as_resolved": "10%"}, "Young's modulus": {"bar": "missed, with an error in a change of 20%, against a bar of 13% and 44% for predicting no change", "least_change_taken_as_resolved": "22%"}, "refractive index": {"bar": "missed, with an error in a change of 11%, against a bar of 3.5% and 22% for predicting no change", "least_change_taken_as_resolved": "13%"}, "mean bond length": {"bar": "missed, with an error in a change of 2.7% among films, against a bar of 2% and 22% for predicting no change", "least_change_taken_as_resolved": "4%"}, "mean coordination number": {"bar": "missed, with an error in a change of 13% (15% among films), against a bar of 10% and 69% for predicting no change", "least_change_taken_as_resolved": "17%"}}, "failed": {"Tauc gap, between like materials": "an error in a change of 29%, against a bar of 9% and 24% for predicting no change"}}, "atoms_in_the_cell": {"Ga": 20, "Ge": 51, "Se": 33}, "density_g_per_cm3": 4.998, "youngs_modulus_gpa": 61.051, "mean_coordination": 3.558, "mean_bond_length_angstrom": 2.483, "formation_energy_ev_per_atom": -0.143, "static_dielectric_constant": 17.529, "refractive_index": 3.953, "tauc_gap_ev": 0.816, "bulk_modulus_gpa": 41.297, "shear_modulus_gpa": 24.35, "electronic_dielectric_constant": 12.836, "hse06_gap_between_levels_at_gamma_ev": 0.788, "failures": [], "structure_from_the_learned_potential": {"cubic_cell_side_angstrom": 13.703, "positions_angstrom": {"Ga": [[6.276, 7.088, 8.932], [6.784, 9.877, 4.545], [10.304, 3.125, 5.38], [10.596, 8.26, 2.612], [0.24, 6.329, 0.715], [1.013, 7.598, 6.741], [3.985, 6.782, 12.23], [0.316, 6.748, 10.785], [13.38, 4.753, 4.526], [0.521, 3.22, 12.093], [1.925, 3.864, 7.788], [6.287, 11.097, 8.405], [12.869, 13.438, 9.903], [5.789, 0.017, 0.711], [1.131, 0.789, 5.307], [9.778, 13.447, 0.548], [7.622, 0.001, 11.151], [11.648, 0.265, 7.859], [0.954, 11.553, 7.708], [4.81, 3.949, 10.135]], "Ge": [[2.582, 10.522, 6.14], [8.029, 3.803, 6.369], [5.847, 1.103, 7.694], [4.773, 12.888, 3.756], [9.361, 13.184, 7.466], [8.967, 7.024, 6.025], [11.453, 9.234, 13.017], [7.169, 5.32, 0.167], [2.402, 2.001, 12.999], [11.877, 2.627, 7.229], [4.701, 4.933, 13.598], [6.448, 1.463, 12.67], [1.896, 11.58, 10.982], [7.976, 0.865, 8.951], [3.291, 4.713, 2.047], [4.52, 1.172, 2.424], [13.142, 9.94, 8.911], [8.718, 3.21, 8.635], [10.39, 1.929, 11.599], [10.834, 4.852, 11.458], [8.846, 9.432, 5.705], [7.128, 12.174, 3.877], [5.743, 2.822, 3.673], [11.725, 7.193, 11.424], [3.61, 11.259, 2.293], [4.733, 9.193, 5.798], [6.576, 9.691, 12.081], [7.741, 12.441, 1.517], [8.624, 10.858, 7.693], [6.768, 1.888, 5.639], [8.391, 0.056, 5.255], [9.458, 6.365, 3.681], [7.732, 8.031, 10.666], [4.83, 6.666, 5.52], [11.877, 12.415, 3.751], [6.367, 8.743, 2.411], [3.091, 12.827, 5.456], [7.47, 10.135, 0.665], [2.52, 2.326, 1.74], [0.494, 13.115, 1.268], [0.338, 2.969, 6.162], [1.942, 13.295, 12.906], [5.19, 5.236, 3.541], [10.965, 4.245, 8.914], [7.814, 2.944, 0.346], [7.175, 6.333, 2.426], [6.868, 5.997, 6.803], [11.297, 8.188, 9.219], [8.509, 5.915, 11.791], [10.788, 6.362, 7.57], [4.527, 2.866, 12.255]], "Se": [[9.758, 12.898, 11.854], [13.162, 12.845, 6.203], [1.357, 6.026, 2.856], [11.073, 4.456, 3.441], [1.626, 7.407, 12.725], [4.559, 12.799, 7.632], [2.65, 5.838, 6.382], [0.793, 4.464, 9.98], [4.122, 6.218, 9.829], [10.314, 0.785, 3.999], [0.86, 9.287, 5.097], [11.915, 12.27, 1.024], [12.767, 1.219, 11.869], [9.408, 9.649, 9.768], [1.556, 13.406, 9.257], [4.303, 3.027, 7.972], [10.726, 10.095, 4.264], [7.893, 2.602, 2.7], [12.862, 4.357, 0.021], [0.435, 1.391, 2.772], [13.066, 11.162, 11.038], [3.978, 12.126, 0.022], [6.094, 11.766, 10.787], [10.162, 2.205, 0.371], [7.307, 4.247, 10.333], [3.937, 8.886, 2.355], [12.716, 8.359, 1.378], [1.281, 8.311, 9.089], [4.938, 9.118, 8.263], [12.593, 6.701, 5.936], [4.325, 9.117, 12.274], [1.239, 11.363, 2.695], [9.293, 8.518, 0.497]]}}, "structure_relaxed_by_dft": {"cubic_cell_side_angstrom": 13.68, "positions_angstrom": {"Ga": [[6.273, 7.097, 8.912], [6.774, 9.853, 4.549], [10.296, 3.16, 5.35], [10.564, 8.281, 2.61], [0.263, 6.355, 0.731], [1.015, 7.559, 6.773], [4.014, 6.823, 12.15], [0.362, 6.68, 10.757], [13.491, 4.705, 4.385], [0.588, 3.153, 12.104], [1.965, 3.778, 7.733], [6.294, 11.07, 8.382], [12.825, 13.41, 9.948], [5.724, 0.129, 0.758], [1.069, 0.621, 5.325], [9.76, 13.397, 0.458], [7.644, 0.004, 11.141], [11.633, 0.261, 7.897], [1.003, 11.5, 7.751], [4.762, 3.964, 10.108]], "Ge": [[2.562, 10.479, 6.1], [8.031, 3.789, 6.379], [5.842, 1.131, 7.677], [4.754, 13.013, 3.738], [9.354, 13.161, 7.459], [8.981, 6.968, 5.987], [11.394, 9.224, 12.916], [7.201, 5.34, 0.135], [2.426, 2.06, 13.226], [11.88, 2.614, 7.186], [4.75, 5.003, 13.53], [6.432, 1.479, 12.633], [1.93, 11.645, 10.993], [7.988, 0.913, 8.957], [3.384, 4.74, 1.983], [4.332, 1.306, 2.378], [13.104, 9.898, 8.891], [8.737, 3.234, 8.647], [10.359, 2.0, 11.547], [10.875, 4.768, 11.457], [8.83, 9.368, 5.709], [7.084, 12.16, 3.86], [5.718, 2.826, 3.669], [11.73, 7.133, 11.392], [3.614, 11.27, 2.3], [4.695, 9.154, 5.759], [6.547, 9.74, 12.026], [7.704, 12.491, 1.503], [8.617, 10.827, 7.67], [6.789, 1.864, 5.605], [8.371, 0.026, 5.245], [9.483, 6.342, 3.634], [7.701, 8.021, 10.664], [4.847, 6.654, 5.522], [11.935, 12.649, 3.741], [6.447, 8.724, 2.394], [3.139, 12.792, 5.494], [7.471, 10.172, 0.624], [2.207, 2.528, 2.009], [0.408, 12.883, 1.242], [0.371, 2.884, 6.075], [1.918, 13.336, 12.952], [5.211, 5.282, 3.514], [11.031, 4.205, 8.916], [7.813, 2.96, 0.314], [7.226, 6.296, 2.415], [6.878, 5.987, 6.805], [11.278, 8.15, 9.195], [8.537, 5.907, 11.771], [10.805, 6.299, 7.546], [4.497, 2.885, 12.244]], "Se": [[9.732, 12.717, 11.809], [13.099, 12.706, 6.276], [1.417, 6.136, 2.854], [11.1, 4.442, 3.373], [1.624, 7.443, 12.698], [4.5, 12.817, 7.67], [2.65, 5.797, 6.354], [0.874, 4.384, 9.951], [4.088, 6.241, 9.759], [10.244, 0.885, 4.02], [0.775, 9.261, 5.141], [11.791, 12.071, 1.057], [12.714, 1.218, 11.909], [9.402, 9.626, 9.795], [1.53, 13.458, 9.234], [4.437, 3.168, 7.828], [10.563, 10.118, 4.193], [7.88, 2.698, 2.674], [12.856, 4.386, 13.668], [13.656, 0.855, 2.996], [13.089, 11.119, 11.068], [3.997, 12.157, 0.038], [6.027, 11.81, 10.727], [10.15, 2.186, 0.36], [7.286, 4.253, 10.32], [4.011, 8.873, 2.427], [12.656, 8.377, 1.322], [1.303, 8.286, 9.099], [4.906, 9.129, 8.255], [12.63, 6.584, 5.926], [4.298, 9.155, 12.314], [1.241, 10.992, 2.428], [9.263, 8.526, 0.468]]}}, "run_times": ["melt and quench on a learned NEP in LAMMPS, and an anneal on PET-MAD-S 1.6, 6 runs (96 to 104 atoms): 1,112 to 1,477 s each on 4 vCPUs (AMD EPYC).", "r²SCAN+rVV10 relaxation in VASP, 6 runs (96 to 104 atoms): 338 to 1,076 s each on 16 vCPUs (AMD EPYC, Intel Xeon).", "r²SCAN response to a field in VASP, 2 runs (96 to 104 atoms): 1,739 to 1,759 s each on 16 vCPUs (AMD EPYC, Intel Xeon).", "r²SCAN+rVV10 force constants in VASP, 2 runs (96 to 104 atoms): 548 to 562 s each on 16 vCPUs (AMD EPYC).", "r²SCAN+rVV10 elastic constants in VASP, 6 runs (96 to 104 atoms): 544 to 1,408 s each on 16 vCPUs (AMD EPYC).", "HSE06 levels in VASP, 4 runs (96 to 104 atoms): 153 to 212 s each on 16 vCPUs (AMD EPYC).", "r²SCAN optical spectrum in VASP, 4 runs (96 to 104 atoms): 451 to 961 s each on 16 vCPUs (AMD EPYC, Intel Xeon).", "r²SCAN response to a field in VASP, with no result, 2 runs: 96 to 98 s each on 16 vCPUs (AMD EPYC, Intel Xeon)."]}